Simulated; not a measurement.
{"formula": "PaHCl2", "space_group": "R3m", "property": "band gap", "method": {"name": "HSE06, without phonons or spin–orbit coupling", "program": "dft", "known_error": "We have no test on such magnets, and in our tests on four magnetic dioxides of actinides HSE06 missed the measured gap by 0.3 eV on average."}, "notes": ["HSE06 with spin–orbit coupling isn't set up here for magnets.", "Spin–orbit coupling, which is left out, splits a partly filled f shell, and may change this gap markedly.", "Coordinates of k are in the reciprocal axes of the conventional cell.", "The remaining notes are on the crystal's structure and ground state.", "Few compounds of Pa have been made, so a missing competing phase is likelier than usual.", "A partly filled 5f shell has several states in r²SCAN, and a calculation can end in one that is up to 0.1 eV per atom above the lowest, with another gap and another ranking of the magnetic orders. In our tests, r²SCAN's volumes for metals with moments on uranium, plutonium or americium ran from 6% too small to 15% too large.", "The ground state's moments on protactinium are the spins alone, without the orbital moments that spin–orbit coupling brings. The real moments on protactinium, and their order, may be quite different, and in many such metals they vanish.", "DFT can miss strong correlation in the 5f bands of protactinium, so the real states at the Fermi level may be quite different.", "Without a U, r²SCAN+rVV10 can turn an insulating oxide or halide with moments into a metal.", "r²SCAN+rVV10 can give a metal moments that are too large, or that the real one lacks, and can choose the wrong order."], "caution": "The crystal's structure or ground state is in some doubt; see the notes after the results.", "structure": {"cell": {"a": 3.798, "c": 19.988}, "sites": [["Pa", "3a", 0, 0, 0], ["H", "3a", 0, 0, 0.3334], ["Cl", "3a", 0, 0, 0.5727], ["Cl", "3a", 0, 0, 0.7606]], "relaxed_in": "r²SCAN+rVV10", "starting_structure": "a calculated one from the Alexandria database"}, "values": {"band_gap_eV": 0.18, "gap_type": "direct", "valence_top_at": "zone-boundary point k = (0, 0, 1.5)", "conduction_bottom_at": "zone-boundary point k = (0, 0, 1.5)", "least_direct_gap_eV": 0.18, "band_gap_with_spin_orbit_eV": null}, "ground_state": {"method": "r²SCAN+rVV10", "program": "dft", "energy_above_hull_meV_per_atom": 0, "band_gap_eV": 0.0, "band_gap_with_spin_orbit_eV": 0.0, "magnetic_order": "ferromagnetic", "kind_of_order_is_decided_in_this_method": false}, "notes_on_the_results": {"notes": ["Both edges belong to the majority spin.", "The valence bands are as high at Γ, to within 0.01 eV.", "HSE06 was started in more than one way, since it can stay in whichever state of an open shell it begins with.", "The run that is given began from a filling of the orbitals that a search in PBEsol+U had found, with a U on the d or f orbitals in its semilocal first stage alone.", "It ends 15 meV per atom below the state that HSE06 reaches from r²SCAN+rVV10's moments alone, on the same structure.", "Its orbitals have less symmetry than the structure, which wasn't relaxed in that state.", "A distortion would probably widen the gap, and an edge may lie at only some of the k-points that the structure makes equivalent.", "The remaining notes are on the crystal's structure and ground state.", "The crystal's relaxation began in space group Cm with 4 atoms in the primitive cell, and ended within 0.03 Å of the higher symmetry of space group R3m.", "The magnetic order is undecided, since the lowest states are too close to rank with confidence."]}, "run_times": {"this_property": ["HSE06 single point with band energies, 3 runs (4 atoms, 196 k-points, spin-polarised): from 2.0 min (bands at 8 k-points) to 8.6 min (bands at 5 k-points) on 16 vCPUs, summing to 14 min.", "PBEsol+U single point, 4 runs (4 atoms, 32 k-points, spin-polarised): 4 to 6 s each on 4 vCPUs, summing to 20 s.", "PBEsol+U search for the lowest filling of the orbitals (4 atoms, 32 k-points, spin-polarised, light settings): 24 s on 4 vCPUs (AMD EPYC).", "Together these used 3.6 vCPU-hours."]}}